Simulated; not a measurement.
{"material": "amorphous In₄₇Sn₃₁Si₂₂ oxide", "nominal_atomic_percent": {"In": 17.0, "O": 63.83, "Si": 7.96, "Sn": 11.21}, "how_its_cells_were_made": "The learned potential PET-MAD-S 1.6 cooled 6 melts of about 100 atoms (starting temperature 3500 to 4400 K) at 76 to 97 K/ps, with its pressure corrected to DFT's, to 45% of their starting temperature, and then to 300 K in a few ps. VASP, in r²SCAN+rVV10 without spin, then relaxed each glass's atoms and volume at 0 K. Springs kept the hot anions from pairing. So fast a quench leaves more disorder than a real glass has, and the composition may really crystallise or unmix.", "cells": 6, "density": {"method": "The volume that VASP's r²SCAN+rVV10 gave after the learned potential's quench.", "known_error": "It was 4% from the measured density (root mean square) in 45 oxide glasses and dense films.", "g_per_cm3": 5.77}, "thermal_conductivity": {"method": "Calculated by the harmonic theory of Allen and Feldman, in r²SCAN+rVV10 without spin, by our plane-wave PAW DFT code. That relaxed each cell's atoms again at its volume, to 0.003 eV/Å, and found its force constants by perturbation theory, at 500 eV and Γ. They were interpolated to 4×4×4 wavevectors, with the long-ranged forces of the Born charges. A mode's diffusivity sums its couplings to the others by the heat flux, and we gave that sum's delta function a Gaussian's standard deviation of 1.1 to 1.2 meV, which is four spacings of the lower half of the modes. The modes have Bose–Einstein statistics, and the structure is frozen at every temperature. Anharmonicity, the long free paths of sound waves, any electrons' heat and a film's interfaces are left out.", "known_error": "It usually reads low, and it failed its check on films. For about 55 bulk oxide glasses at room temperature, it gave a median 0.8 of the measured value, and 0.65 to 1.1 for eight in ten. About a quarter of those were measured as diffusivities, which we multiplied by our own heat capacities. For 19 oxide and nitride films the median was 0.8 too, but that range was 0.5 to 1.6, and it predicted the changes between one laboratory's films no better than assuming none. In–Zn and In–Ga–Zn oxides read 0.45 to 0.75, and no oxide of Hf or Zr could be checked. Other temperatures are nearly unchecked, and the cold values can be much lower still, as Si₃N₄'s was at 100 K.", "numerical_tests": "In tests on three to fourteen oxide cells each, other k-points, a higher cutoff or HSE06 moved the value at 300 K by under 2%. Twice the atoms moved Al₂O₃'s by 2%, and SiO₂'s by −1 ± 8%. VASP's force constants, with our own sum, agreed within 3% in two cells.", "cautions": ["Some of these results are doubtful; see the notes after them."], "at_300_k_w_per_m_k": 0.675, "its_standard_error_over_the_cells": 0.02, "by_cell_at_300_k_w_per_m_k": {"1": 0.607, "2": 0.697, "3": 0.646, "4": 0.688, "5": 0.7, "6": 0.714}, "thermal_diffusivity_at_300_k_mm2_per_s": 0.291, "by_temperature_w_per_m_k": {"100 K": 0.395, "150 K": 0.509, "200 K": 0.585, "250 K": 0.638, "300 K": 0.675, "400 K": 0.721, "500 K": 0.747, "600 K": 0.762}, "notes_on_the_results": {"cautions": ["In cell 4, some interpolated modes away from Γ are imaginary, and are left out."]}}, "minimum_thermal_conductivity": {"method": "Cahill and Pohl's formula, for comparison, with the speeds of sound from Voigt's averages of VASP's r²SCAN+rVV10 elastic constants. For those a learned potential proposed how the ions follow a strain.", "known_error": "For about 75 oxides and nitrides, the value at 300 K was a median 1.0 times the measured one, and 0.7 to 1.6 for eight in ten. Such cells' Young's moduli average about a fifth under the measured ones, so the speeds are probably a tenth low.", "longitudinal_and_transverse_speeds_km_per_s": [4.97, 2.52], "at_300_k_w_per_m_k": 0.91, "at_high_temperature_w_per_m_k": 1.0}, "thermodynamics": {"method": "Our harmonic sums over the same r²SCAN+rVV10 modes of our DFT code, at constant volume.", "known_error": "They weren't checked against measurements. They leave out anharmonicity, expansion, the glass transition and the configurational entropy.", "heat_capacity_j_per_g_k": {"100 K": 0.173, "150 K": 0.253, "200 K": 0.317, "250 K": 0.365, "300 K": 0.402, "400 K": 0.451, "500 K": 0.481, "600 K": 0.499}, "vibrational_entropy_at_300_k_j_per_k_and_mole_of_atoms": 19.8, "zero_point_energy_mev_per_atom": 73.3}, "vibrations": {"method": "Our sums over the same harmonic r²SCAN+rVV10 modes and Allen–Feldman diffusivities of our DFT code, with the cells pooled. A participation ratio is 1 where all atoms share a mode's energy equally.", "known_error": "They weren't checked against measurements. In four cells of various glasses, VASP's wavenumbers agreed within about 5 cm⁻¹ (root mean square). So small a cell describes the lowest band poorly, and overstates a localised mode's participation ratio.", "columns": ["per cent of the modes", "their mean diffusivity in mm²/s", "per cent of the conductivity at 300 K", "their mean participation ratio at Γ", "per cent of the infrared intensity at Γ, by the Born charges of every cell"], "by_wavenumber_per_cm": {"0 to 100": [9.9, 0.571, 26.2, 0.24, 1.4], "100 to 200": [19.2, 0.383, 33.1, 0.34, 5.4], "200 to 300": [15.5, 0.25, 16.2, 0.36, 10.6], "300 to 400": [11.6, 0.174, 7.6, 0.27, 10.9], "400 to 500": [11.8, 0.187, 7.1, 0.26, 17.8], "500 to 600": [11.4, 0.206, 6.4, 0.25, 15.4], "600 to 700": [7.5, 0.136, 2.3, 0.15, 7.7], "700 to 800": [3.6, 0.049, 0.3, 0.06, 3.9], "800 to 900": [3.6, 0.057, 0.3, 0.06, 8.1], "900 to 1000": [3.5, 0.082, 0.3, 0.07, 10.9], "1000 to 1100": [2.0, 0.086, 0.1, 0.05, 6.6], "1100 to 1200": [0.3, 0.031, 0.0, 0.02, 1.3]}}, "dielectric_response": {"method": "Perturbation theory in r²SCAN+rVV10 by our DFT code, on a shifted 2×2×2 mesh, with the ions' part from the harmonic modes at Γ. One soft mode can dominate that part in a cell, so these are medians over every cell.", "known_error": "These weren't themselves checked against measurements. In 356 oxide cells both constants were a median 2% above those of a method in VASP, whose static constant erred by about 25% against measured oxides. That one was 1.6 to 1.8 times too high for five of nine films with much La or Zr, and only 0.4 to 0.6 of the four highest measured constants, those of Nb₂O₅, SrTa₂O₆, LaLuO₃ and a bismuth borate.", "electronic_dielectric_constant": 3.83, "static_dielectric_constant": 15.0, "mean_born_charges_e": {"In": 3.29, "O": -1.99, "Si": 3.31, "Sn": 3.95}}, "run_times": ["r²SCAN+rVV10 relaxation, perturbation theory with a field and Allen–Feldman sums in our DFT code, 6 runs (97 to 102 atoms): 608 to 881 s each on 16 vCPUs (AMD EPYC)."]}